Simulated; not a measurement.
{"formula": "RbFe(SO4)2", "space_group": "C2/m", "property": "magnetic ground state among collinear orders", "method": {"name": "r²SCAN+U (U = 2.5 eV on Fe)", "program": "dft", "known_error": "On oxides and halides with a U in our tests, it told rightly whether a magnet has a net moment or is an antiferromagnet in 158 of 184, missed measured ordered moments by 0.3 μB on average, and gave an order to 10 of 11 that really have none. Its competing phases and elements may have used any of our builds. Put on one zero, their energies agreed within 0.13 meV per atom in nine of ten, but about one magnetic run in fifty ended in another state."}, "notes": ["The moments are spins alone, and a site's is that within a sphere whose radius is about 0.4 of its atom's shortest bond.", "A label such as O1 counts that element's sites, in the structure's order.", "In our tests on oxides, the gap in r²SCAN with a U missed measured ones by 0.5 eV on average, and was about as often too wide as too narrow."], "caution": "Some of these results are doubtful; see the notes after them.", "structure": {"cell": {"a": 8.207, "b": 5.2, "c": 8.224, "beta": 95.89}, "sites": [["Rb", "2a", 0, 0, 0], ["Fe", "2c", 0, 0, 0.5], ["S", "4i", 0.3735, 0, 0.6933], ["O", "4i", 0.2391, 0, 0.559], ["O", "4i", 0.3178, 0, 0.8548], ["O", "8j", 0.0228, 0.2682, 0.326]], "relaxed_in": "r²SCAN+U (U = 2.5 eV on Fe)", "starting_structure": "a calculated one from the Alexandria database"}, "values": {"magnetic_order": "antiferromagnetic", "kind_of_order_is_decided_in_this_method": true, "net_moment_μB_per_formula_unit": 0.0, "site_moments_μB": {"Fe": [4.05, -4.05], "O1": [0.07, -0.07], "O3": [0.06, -0.06]}, "list_of_orders": [{"order": "the ground state's order (spins opposed in half of the Fe–Fe pairs at 4.86 Å and all at 8.22 Å)", "energy_meV_per_magnetic_atom": -10.6}, {"order": "spins opposed in half of the Fe–Fe pairs at 4.86 Å and none at 8.22 Å", "energy_meV_per_magnetic_atom": -10.5}, {"order": "spins opposed in all of the Fe–Fe pairs at 4.86 Å and all at 8.22 Å", "energy_meV_per_magnetic_atom": -5.6}, {"order": "spins opposed in all of the Fe–Fe pairs at 4.86 Å and none at 8.22 Å", "energy_meV_per_magnetic_atom": -5.5}, {"order": "parallel spins", "energy_meV_per_magnetic_atom": 0}]}, "ground_state": {"method": "r²SCAN+U", "program": "dft", "energy_above_hull_meV_per_atom": 0}, "notes_on_the_results": {"notes": ["By their coarse meshes of k-points, the list's energies can be several meV off.", "Spins are opposed in half of the Fe–Fe pairs at 4.86 Å and in all at 5.20 Å. The spins form alternating (1 1 −1) layers, 4.0 Å apart.", "This is the lowest state found from seven collinear starts. The list's distances and energies, per Fe, are from rougher runs with fewer k-points, on the structure relaxed from parallel spins. With the full k-points, and relaxed only where that promised a gain, this state lies 10.5 meV per Fe below parallel spins. Relaxing this order promised next to no gain, so its structure is the one to which the parallel start relaxed. The list leaves out further states, from 0.0 up."]}}